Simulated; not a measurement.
{"formula": "SrCrHO2", "space_group": "P4/mmm", "property": "electric field gradients and quadrupole couplings", "method": {"name": "r²SCAN", "program": "dft", "known_error": "In our tests on 74 crystals, none a known magnet or with a U, 83 quadrupole couplings lay typically 10% from the measured ones, but small ones can be far off, and in four salts with nearly degenerate d orbitals Fe's Mössbauer splittings were mostly 1.6 to 3 times too large."}, "notes": ["The gradients are for atoms at rest. Vzz is the tensor's principal value of largest size. A coupling is the size of eQVzz/h, for the isotope's tabulated quadrupole moment Q (Stone, IAEA, INDC(NDS)-0833, 2021).", "The gradients are those of the magnetic state, whose order, uneven filling of the orbitals or slight distortion can give a site a gradient or an asymmetry that the structure's symmetry forbids. Where it makes a site's atoms differ, the largest is given. An NQR line leaves out the hyperfine field of that order, which would split it.", "Our tests had no ²H. Where water or a CH₃, NH₃ or NH₄ group turns, a measured coupling is an average, and can be far smaller.", "The remaining notes are on the crystal's structure and ground state.", "r²SCAN can choose the wrong magnetic order, or give one to a crystal that really has none."], "caution": "Some of these results are doubtful; see the notes after them.", "values": {"sites": {"Sr": {"Vzz_1e21_V_per_m2": -4.72, "asymmetry": 0.0, "isotope": "87Sr", "quadrupole_coupling_size_MHz": 34.8, "highest_NQR_line_MHz": 5.8}, "Cr": {"Vzz_1e21_V_per_m2": 6.54, "asymmetry": 0.0, "isotope": "53Cr", "quadrupole_coupling_size_MHz": 23.7, "highest_NQR_line_MHz": 11.9}, "O": {"Vzz_1e21_V_per_m2": 6.02, "asymmetry": 0.84, "Vzz_axis": "at right angles to c (towards a neighbouring Cr)", "isotope": "17O", "quadrupole_coupling_size_MHz": 3.72, "highest_NQR_line_MHz": 1.01}, "H": {"Vzz_1e21_V_per_m2": 1.2, "asymmetry": 0.0, "isotope": "2H", "quadrupole_coupling_size_MHz": 0.083, "highest_NQR_line_MHz": 0.062}}}, "structure": {"cell": {"a": 3.928, "c": 3.55}, "sites": [["Sr", "1a", 0, 0, 0], ["Cr", "1d", 0.5, 0.5, 0.5], ["O", "2e", 0, 0.5, 0.5], ["H", "1c", 0.5, 0.5, 0]], "relaxed_in": "r²SCAN", "starting_structure": "a calculated one from the Materials Project"}, "ground_state": {"method": "r²SCAN", "program": "dft", "energy_above_hull_meV_per_atom": 0, "magnetic_order": "antiferromagnetic"}, "notes_on_the_results": {"notes": ["By Löwdin's projections, O's p orbital along the axis of Vzz holds 1.58 electrons, and the two across it 1.72 each on average. These counts move charge from anions to cations, so they compare only between sites with like neighbours, and to about 0.03 electron. In our tests an imbalance of under 0.2 electron followed the gradient poorly.", "Where the asymmetry is near 1, Vzz's sign and axis say little.", "The remaining notes are on the crystal's structure and ground state.", "Without a U, the gap in r²SCAN of a compound with moments on an open d shell can be several times too narrow."]}, "run_times": {"this_property": ["r²SCAN single point with electric field gradients (10 atoms, 7×7×7 k-mesh, spin-polarised): 18 s on 4 vCPUs (Intel Xeon).", "r²SCAN single point (10 atoms, 7×7×7 k-mesh, spin-polarised): 22 s on 4 vCPUs (Intel Xeon).", "Together these used 2.7 vCPU-minutes."]}}